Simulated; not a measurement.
{"formula": "Ca3LaMg4", "space_group": "P4/mmm", "property": "plasma frequency and Fermi velocity", "method": {"name": "r²SCAN", "program": "The DFT code and BoltzTraP2 26.3.1", "known_error": "In our tests on 28 metals, its plasma frequencies missed the measured ones by 13% in the median and were mostly too high, most of all in the magnets Fe and FeSn, at 1.7 and 2.6 times the measured."}, "notes": ["BoltzTraP2 interpolated the bands from 3570 irreducible k-points. The sums over the Fermi surface are at 300 K, without spin–orbit coupling. The plasma frequency is Drude's, unscreened. All electrons are taken to have one mean free path λ, which isn't calculated. Correlations that make electrons heavier are left out.", "These are the figures of the magnetic order that is given, and can change much with that order."], "caution": "The crystal's structure or ground state is in some doubt; see the notes after the results.", "values": {"plasma_frequency_eV": 3.69, "rms_fermi_velocity_1e5_m_per_s": 4.59, "resistivity_times_mean_free_path_1e-16_ohm_m2": 18.0, "lowest_plasma_frequency_eV": 3.0, "highest_plasma_frequency_eV": 3.99, "resistivity_times_mean_free_path_along_best_axis_1e-16_ohm_m2": 16.1, "resistivity_times_mean_free_path_along_worst_axis_1e-16_ohm_m2": 23.3, "spin_polarisation_of_current_percent": -6}, "structure": {"cell": {"a": 3.978, "c": 15.931}, "sites": [["Ca", "1a", 0, 0, 0], ["Ca", "2g", 0, 0, 0.2483], ["La", "1b", 0, 0, 0.5], ["Mg", "2h", 0.5, 0.5, 0.1231], ["Mg", "2h", 0.5, 0.5, 0.372]], "relaxed_in": "r²SCAN", "starting_structure": "a calculated one from the Alexandria database"}, "ground_state": {"method": "r²SCAN", "program": "dft", "energy_above_hull_meV_per_atom": 21, "magnetic_order": "ferromagnetic", "kind_of_order_is_decided_in_this_method": false}, "notes_on_the_results": {"notes": ["The plasma frequency is 3.99 eV in the ab plane and 3.00 along c, with a root mean square of 3.69.", "The resistivity times λ is 16.1 × 10⁻¹⁶ Ω m² in the ab plane and 23.3 along c, with a harmonic mean of 18.0.", "The mean plasma frequency is 2.53 eV for the majority spin and 2.68 eV for the minority spin, which add in squares. In these sums the two spins have 0.43 and 0.35 states per eV and atom, with root-mean-square velocities of 4.25 and 4.96 × 10⁵ m/s. With one relaxation time, the current's spin polarisation is 6%, in favour of the minority spin.", "The remaining notes are on the crystal's structure and ground state.", "The magnetic order is undecided, since the lowest states are too close to rank with confidence. DFT often gives a metal weak moments that the real one lacks, so this one's may not be real."]}, "run_times": {"this_property": ["r²SCAN single point with band energies, 13 runs (8 atoms, 392 k-points, spin-polarised): from 18 s (bands at 40 k-points) to 67 s (bands at 1,190 k-points) on 16 vCPUs (AMD EPYC), summing to 9.4 min.", "BoltzTraP2, band interpolation and Boltzmann transport, 5 runs (8 atoms, 16 bands): from 6 s (40 irreducible k-points) to 20 s (1,309 irreducible k-points) on 4 vCPUs (AMD EPYC), summing to 47 s.", "BoltzTraP2, band interpolation and Boltzmann transport (8 atoms, 16 bands, 3,570 irreducible k-points): 98 s on 32 vCPUs (AMD EPYC).", "Together these used 3.4 vCPU-hours."]}}